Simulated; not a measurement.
{"formula": "Sm3Sb5O12", "space_group": "I-43m", "property": "infrared spectrum", "method": {"name": "r²SCAN, from the harmonic vibrations at Γ and the Born charges", "program": "our DFT code", "known_error": "In our tests of r²SCAN on 200 measured infrared and Raman lines of 41 crystals, half of the frequencies were within 1.6% and nine in ten within 7%, soft ones worst, but no intensity was compared with a measurement; none of those tests used our PAW files with 4f in the core."}, "notes": ["By symmetry, the optical modes are 6A1 + 9E, seen in Raman spectra alone; 17T2, seen in both Raman and infrared spectra; and 3A2 + 13T1, seen in neither.", "Only a few kinds of bond are examined in naming a mode's motion, so it may also stretch others.", "The lines are at their harmonic, transverse frequencies. Stability away from Γ wasn't calculated. Intensities are areas, averaged over directions and for a mole of the formula as it's written. A relative one has the largest as 100, and is null where symmetry forbids the line. Only the main shares of the kinetic energy are given.", "The values leave out spin–orbit coupling.", "The remaining notes are on the crystal's structure and ground state.", "Sm is calculated as trivalent, with its 4f electrons held in the core, so their moment and levels are left out. Its PAW file is pslibrary's, regenerated with an added f projector that was set by agreement with VASP.", "Sm's empty 4f level may really lie below the conduction band, and narrow the gap.", "The gap in r²SCAN is usually too narrow, unless a real 4f level lies inside it.", "The ground state's values with spin–orbit coupling are our DFT code's without it, plus the changes that VASP finds in r²SCAN, since our DFT code can't add it with our PAW files that hold 4f electrons in the core."], "structure": {"cell": {"a": 10.941}, "sites": [["Sm", "12d", 0.25, 0.5, 0], ["Sb", "8c", 0.2447, 0.2447, 0.2447], ["Sb", "12e", 0.2811, 0, 0], ["O", "24g", 0.0986, 0.0986, 0.3931], ["O", "24g", 0.1388, 0.1388, 0.6636]], "relaxed_in": "r²SCAN", "starting_structure": "a calculated one from the Materials Project"}, "values": {"infrared_active_lines": 17, "strongest_line_cm-1": 435, "its_intensity_km_per_mol": 6464, "total_intensity_km_per_mol": 18056, "highest_polar_longitudinal_frequency_cm-1": 696, "lines": [{"frequency_cm-1": 60, "symmetry": "T1", "relative_intensity": null, "raman_active": false, "kinetic_energy": "Sb 59%, Sm 38%"}, {"frequency_cm-1": 74, "symmetry": "T2", "relative_intensity": 5, "raman_active": true, "kinetic_energy": "Sb 60%, Sm 32%", "motion": "bends Sb₁₀O₂₄ groups"}, {"frequency_cm-1": 80, "symmetry": "T1", "relative_intensity": null, "raman_active": false, "kinetic_energy": "Sm 69%, O 17%"}, {"frequency_cm-1": 93, "symmetry": "T2", "relative_intensity": 0, "raman_active": true, "kinetic_energy": "Sb 50%, Sm 38%", "motion": "bends Sb₁₀O₂₄ groups"}, {"frequency_cm-1": 100, "symmetry": "T1", "relative_intensity": null, "raman_active": false, "kinetic_energy": "Sb 54%, Sm 41%"}, {"frequency_cm-1": 101, "symmetry": "A2", "relative_intensity": null, "raman_active": false, "kinetic_energy": "Sm 91%"}, {"frequency_cm-1": 112, "symmetry": "E", "relative_intensity": null, "raman_active": true, "kinetic_energy": "Sb 52%, Sm 36%", "motion": "bends Sb₁₀O₂₄ groups"}, {"frequency_cm-1": 113, "symmetry": "T2", "relative_intensity": 2, "raman_active": true, "kinetic_energy": "Sb 66%, Sm 18%, O 16%", "motion": "bends Sb₁₀O₂₄ groups"}, {"frequency_cm-1": 123, "symmetry": "E", "relative_intensity": null, "raman_active": true, "kinetic_energy": "Sb 75%, O 25%", "motion": "bends Sb₁₀O₂₄ groups"}, {"frequency_cm-1": 140, "symmetry": "T2", "relative_intensity": 21, "raman_active": true, "kinetic_energy": "Sb 42%, O 34%, Sm 25%"}, {"frequency_cm-1": 141, "symmetry": "T1", "relative_intensity": null, "raman_active": false, "kinetic_energy": "Sb 52%, O 26%, Sm 22%", "motion": "bends Sb₁₀O₂₄ groups"}, {"frequency_cm-1": 143, "symmetry": "A1", "relative_intensity": null, "raman_active": true, "kinetic_energy": "Sb 89%", "motion": "bends Sb₁₀O₂₄ groups"}, {"frequency_cm-1": 143, "symmetry": "T1", "relative_intensity": null, "raman_active": false, "kinetic_energy": "Sb 69%, O 25%"}, {"frequency_cm-1": 150, "symmetry": "T2", "relative_intensity": 1, "raman_active": true, "kinetic_energy": "Sb 50%, Sm 33%, O 17%"}, {"frequency_cm-1": 165, "symmetry": "A1", "relative_intensity": null, "raman_active": true, "kinetic_energy": "Sb 90%", "motion": "bends Sb₁₀O₂₄ groups"}, {"frequency_cm-1": 169, "symmetry": "T2", "relative_intensity": 9, "raman_active": true, "kinetic_energy": "Sb 49%, Sm 39%"}, {"frequency_cm-1": 199, "symmetry": "T2", "relative_intensity": 0, "raman_active": true, "kinetic_energy": "Sb 44%, Sm 39%, O 17%"}, {"frequency_cm-1": 214, "symmetry": "E", "relative_intensity": null, "raman_active": true, "kinetic_energy": "Sm 55%, Sb 38%"}, {"frequency_cm-1": 217, "symmetry": "T1", "relative_intensity": null, "raman_active": false, "kinetic_energy": "O 89%", "motion": "bends Sb₁₀O₂₄ groups"}, {"frequency_cm-1": 237, "symmetry": "T1", "relative_intensity": null, "raman_active": false, "kinetic_energy": "O 73%, Sb 17%", "motion": "bends Sb₁₀O₂₄ groups"}, {"frequency_cm-1": 241, "symmetry": "A2", "relative_intensity": null, "raman_active": false, "kinetic_energy": "O 95%", "motion": "bends Sb₁₀O₂₄ groups"}, {"frequency_cm-1": 244, "symmetry": "T2", "relative_intensity": 33, "raman_active": true, "kinetic_energy": "O 59%, Sm 25%, Sb 16%", "motion": "bends Sb₁₀O₂₄ groups"}, {"frequency_cm-1": 247, "symmetry": "T1", "relative_intensity": null, "raman_active": false, "kinetic_energy": "O 91%", "motion": "stretches Sm–O"}, {"frequency_cm-1": 254, "symmetry": "T2", "relative_intensity": 0, "raman_active": true, "kinetic_energy": "O 79%, Sb 18%", "motion": "bends Sb₁₀O₂₄ groups"}, {"frequency_cm-1": 257, "symmetry": "E", "relative_intensity": null, "raman_active": true, "kinetic_energy": "O 79%, Sb 16%", "motion": "bends Sb₁₀O₂₄ groups"}, {"frequency_cm-1": 290, "symmetry": "T2", "relative_intensity": 6, "raman_active": true, "kinetic_energy": "O 79%, Sb 15%"}, {"frequency_cm-1": 291, "symmetry": "E", "relative_intensity": null, "raman_active": true, "kinetic_energy": "O 100%", "motion": "bends Sb₁₀O₂₄ groups"}, {"frequency_cm-1": 308, "symmetry": "T1", "relative_intensity": null, "raman_active": false, "kinetic_energy": "O 92%", "motion": "bends Sb₁₀O₂₄ groups"}, {"frequency_cm-1": 312, "symmetry": "T2", "relative_intensity": 16, "raman_active": true, "kinetic_energy": "O 96%", "motion": "bends Sb₁₀O₂₄ groups"}, {"frequency_cm-1": 329, "symmetry": "A1", "relative_intensity": null, "raman_active": true, "kinetic_energy": "O 99%", "motion": "bends Sb₁₀O₂₄ groups"}, {"frequency_cm-1": 334, "symmetry": "E", "relative_intensity": null, "raman_active": true, "kinetic_energy": "O 92%"}, {"frequency_cm-1": 369, "symmetry": "A1", "relative_intensity": null, "raman_active": true, "kinetic_energy": "O 93%", "motion": "stretches Sb–O"}, {"frequency_cm-1": 372, "symmetry": "T2", "relative_intensity": 10, "raman_active": true, "kinetic_energy": "O 91%", "motion": "stretches Sb–O"}, {"frequency_cm-1": 432, "symmetry": "T1", "relative_intensity": null, "raman_active": false, "kinetic_energy": "O 96%", "motion": "stretches Sm–O"}, {"frequency_cm-1": 435, "symmetry": "T2", "relative_intensity": 100, "raman_active": true, "kinetic_energy": "O 93%", "motion": "bends Sb₁₀O₂₄ groups"}, {"frequency_cm-1": 472, "symmetry": "A2", "relative_intensity": null, "raman_active": false, "kinetic_energy": "O 96%", "motion": "bends Sb₁₀O₂₄ groups"}, {"frequency_cm-1": 474, "symmetry": "T1", "relative_intensity": null, "raman_active": false, "kinetic_energy": "O 98%", "motion": "bends Sb₁₀O₂₄ groups"}, {"frequency_cm-1": 516, "symmetry": "E", "relative_intensity": null, "raman_active": true, "kinetic_energy": "O 97%", "motion": "bends Sb₁₀O₂₄ groups"}, {"frequency_cm-1": 540, "symmetry": "T2", "relative_intensity": 23, "raman_active": true, "kinetic_energy": "O 93%", "motion": "stretches Sb–O"}, {"frequency_cm-1": 560, "symmetry": "T1", "relative_intensity": null, "raman_active": false, "kinetic_energy": "O 95%", "motion": "stretches Sb–O antisymmetrically"}, {"frequency_cm-1": 573, "symmetry": "E", "relative_intensity": null, "raman_active": true, "kinetic_energy": "O 95%", "motion": "stretches Sm–O"}, {"frequency_cm-1": 581, "symmetry": "T2", "relative_intensity": 42, "raman_active": true, "kinetic_energy": "O 93%", "motion": "stretches Sb–O antisymmetrically"}, {"frequency_cm-1": 610, "symmetry": "A1", "relative_intensity": null, "raman_active": true, "kinetic_energy": "O 95%", "motion": "stretches Sb–O"}, {"frequency_cm-1": 626, "symmetry": "T2", "relative_intensity": 0, "raman_active": true, "kinetic_energy": "O 94%", "motion": "stretches Sb–O"}, {"frequency_cm-1": 645, "symmetry": "T1", "relative_intensity": null, "raman_active": false, "kinetic_energy": "O 92%", "motion": "stretches Sb–O antisymmetrically"}, {"frequency_cm-1": 665, "symmetry": "E", "relative_intensity": null, "raman_active": true, "kinetic_energy": "O 94%", "motion": "stretches Sb–O"}, {"frequency_cm-1": 681, "symmetry": "T2", "relative_intensity": 8, "raman_active": true, "kinetic_energy": "O 94%", "motion": "stretches Sb–O"}, {"frequency_cm-1": 684, "symmetry": "A1", "relative_intensity": null, "raman_active": true, "kinetic_energy": "O 93%", "motion": "stretches Sb–O"}]}, "ground_state": {"method": "r²SCAN", "program": "our DFT code", "energy_above_hull_meV_per_atom": 0, "magnetic_order_without_4f_moments": "none"}, "notes_on_the_results": {"notes": ["The Born charges, as means over directions and each element's atoms, are 4.02 for Sm, 3.56 for Sb and −2.49 for O. A line's dipole needn't follow from the mean Born charges, since their principal values run from 2.28 to 4.68 for Sb and from −4.05 to −1.58 for O. A flat surface's strongest phonon polariton, at which the permittivity is −1, lies at 629 cm⁻¹, and most of its motion is that of lines of higher frequency than the one at 435 cm⁻¹."]}, "run_times": {"this_property": ["Our DFT code, r²SCAN DFPT Γ-point phonons, permittivity and Born charges with their ground state (40 atoms, 3×3×3 k-mesh, 4×4×4 k-mesh for the field's response in a reduced basis): 26 min on 16 vCPUs (Intel Xeon)."]}}